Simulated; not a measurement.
{"formula": "MgZr2Ti", "space_group": "P4/mmm", "property": "plasma frequency and Fermi velocity", "method": {"name": "r²SCAN", "program": "The DFT code and BoltzTraP2 26.3.1", "known_error": "In our tests on 28 metals, its plasma frequencies missed the measured ones by 13% in the median and were mostly too high, most of all in the magnets Fe and FeSn, at 1.7 and 2.6 times the measured."}, "notes": ["BoltzTraP2 interpolated the bands from 528 irreducible k-points. The sums over the Fermi surface are at 300 K, without spin–orbit coupling. The plasma frequency is Drude's, unscreened. All electrons are taken to have one mean free path λ, which isn't calculated. Correlations that make electrons heavier are left out."], "structure": {"cell": {"a": 3.036, "c": 9.397}, "sites": [["Mg", "1a", 0, 0, 0], ["Zr", "2h", 0.5, 0.5, 0.2764], ["Ti", "1b", 0, 0, 0.5]], "relaxed_in": "r²SCAN", "starting_structure": "a calculated one from the Alexandria database"}, "values": {"plasma_frequency_eV": 3.33, "rms_fermi_velocity_1e5_m_per_s": 3.2, "resistivity_times_mean_free_path_1e-16_ohm_m2": 16.0, "lowest_plasma_frequency_eV": 3.0, "highest_plasma_frequency_eV": 3.48, "resistivity_times_mean_free_path_along_best_axis_1e-16_ohm_m2": 14.1, "resistivity_times_mean_free_path_along_worst_axis_1e-16_ohm_m2": 21.7}, "ground_state": {"method": "r²SCAN", "program": "dft", "energy_above_hull_meV_per_atom": 18, "magnetic_order": "none"}, "notes_on_the_results": {"notes": ["The plasma frequency is 3.48 eV in the ab plane and 3.00 along c, with a root mean square of 3.33. On their own k-mesh, these sums have 0.90 states per eV and atom at the Fermi level.", "The resistivity times λ is 14.1 × 10⁻¹⁶ Ω m² in the ab plane and 21.7 along c, with a harmonic mean of 16.0."]}, "run_times": {"this_property": ["r²SCAN single point with band energies, 5 runs (4 atoms, 486 k-points): from 9 s (bands at 98 k-points) to 18 s (bands at 528 k-points) on 4 vCPUs (AMD EPYC), summing to 70 s.", "BoltzTraP2, band interpolation and Boltzmann transport, 3 runs (4 atoms, 4 bands): from 3 s (98 irreducible k-points) to 6 s (528 irreducible k-points) on 4 vCPUs (AMD EPYC), summing to 13 s.", "Together these used 5.5 vCPU-minutes."]}}